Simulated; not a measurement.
{"formula": "MgZn3Se4", "space_group": "I-42m", "property": "quasiparticle band gap", "method": {"name": "G₀W₀ from r²SCAN, without phonons or spin–orbit coupling, but for the values that name the coupling", "program": "dft", "known_error": "In our tests on 44 semiconductors without heavy atoms, none an oxide, G₀W₀ from r²SCAN missed the measured band gap by 0.15 eV on average, and was more often too wide."}, "notes": ["For the gap with spin–orbit coupling, each band edge is moved as the coupling moves it in r²SCAN.", "Excitons absorb light below this gap: by some tens of meV in a covalent semiconductor, by up to several tenths of an eV in an oxide, and by 1 to 4 eV where molecular ions or separate groups, such as NO₂⁻ or VO₄³⁻, hold them.", "The DFT code gives the quasiparticle levels, and our own scripts extrapolate them in plane waves and k-points and interpolate them onto a denser mesh of k-points."], "values": {"band_gap_eV": 3.14, "gap_type": "direct", "valence_top_at": "Γ", "conduction_bottom_at": "Γ", "least_direct_gap_eV": 3.14, "numerical_error_eV": 0.08, "quasiparticle_weight_at_valence_top": 0.78, "quasiparticle_weight_at_conduction_bottom": 0.81, "gap_between_the_same_states_in_r²SCAN_eV": 2.18, "gap_between_the_same_states_with_bare_exchange_eV": 8.7, "band_gap_with_spin_orbit_eV": 3.02, "least_direct_gap_with_spin_orbit_eV": 3.02}, "structure": {"cell": {"a": 5.739, "c": 11.464}, "sites": [["Mg", "2a", 0, 0, 0], ["Zn", "2b", 0, 0, 0.5], ["Zn", "4d", 0, 0.5, 0.25], ["Se", "8i", 0.2422, 0.2422, 0.3718]], "relaxed_in": "r²SCAN", "starting_structure": "a calculated one from the Alexandria database"}, "ground_state": {"method": "r²SCAN", "program": "dft", "energy_above_hull_meV_per_atom": 11, "band_gap_eV": 2.18, "magnetic_order": "none"}, "notes_on_the_results": {"notes": ["On 32 k-points, with the screening and the empty bands cut off at 100 eV, G₀W₀'s gap is an unconverged 3.06 eV. Extrapolating the mesh, from 16 and 32 points, changes that by +0.07 eV. Extrapolating the basis, by runs with harder PAW files and cutoffs of up to 260 eV on a coarser mesh, and by a remainder that is fitted to higher cutoffs in small cells, changes it by +0.01 eV. The numerical error is about ±0.08 eV, mostly from the k-mesh."]}, "run_times": {"this_property": ["G₀W₀@r²SCAN quasiparticle energies with their ground state, 5 runs (8 atoms): from 8 s (4 k-points, 484 bands, 100 eV screening cutoff) to 33 s (32 k-points, 484 bands, 100 eV screening cutoff) on 4 vCPUs (AMD EPYC), summing to 89 s.", "G₀W₀@r²SCAN quasiparticle energies with their ground state (8 atoms, 4 k-points, 1,864 bands, 260 eV screening cutoff): 20 s on 16 vCPUs (AMD EPYC).", "r²SCAN single point with band energies (8 atoms, 75 k-points, bands at 6 k-points): 19 s on 4 vCPUs (AMD EPYC 7R43).", "r²SCAN+SOC single point with band energies (8 atoms, 75 k-points, with a search for the band edges over many further k-points): 17 s on 16 vCPUs (AMD EPYC).", "Together these used 17 vCPU-minutes."]}}